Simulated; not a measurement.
{"formula": "Nb3CrB7", "space_group": "Cmcm", "property": "Bader charges", "method": {"name": "r²SCAN, with Bader's analysis of the density", "program": "our DFT code", "known_error": "In our tests on over 100 crystals, our DFT code's and VASP's mean charges of an element differed by 0.01 e in the median, and by about 0.3 e at most, in perchlorates, where our DFT code's match a calculation with all the electrons."}, "notes": ["Sites are numbered by element in the order of the structure's list, and are given only where an element's atoms differ by 0.05 e or more.", "A Bader charge is not an oxidation state: in a salt it's usually smaller, and in an alloy it also counts how the atoms share the space.", "Our own script averages the atoms' charges, and gives any maximum of the density on a bond between two like atoms of a non-metal or metalloid to those atoms.", "Electrons between the atoms, as in an electride, count as an atom's unless the density has a maximum there.", "The remaining notes are on the crystal's structure and ground state.", "r²SCAN puts the magnetic metals Cr, Fe and Co too low in energy beside many of their compounds, so one that has been made can seem unstable, most of all where that element is among its competing phases.", "r²SCAN can give a metal moments that are too large, or that the real one lacks, and can choose the wrong order."], "structure": {"cell": {"a": 3.175, "b": 14.369, "c": 8.883}, "sites": [["Nb", "4c", 0, 0.2481, 0.25], ["Nb", "8f", 0, 0.1071, 0.5528], ["Cr", "4c", 0, 0.0474, 0.25], ["B", "4c", 0, 0.4345, 0.25], ["B", "8f", 0, 0.2724, 0.5331], ["B", "8f", 0, 0.3668, 0.6512], ["B", "8f", 0, 0.4852, 0.593]], "relaxed_in": "r²SCAN", "starting_structure": "a calculated one from the Alexandria database"}, "values": {"mean_charges_e": {"Nb": 1.4, "Cr": 0.85, "B": -0.72}, "charges_of_unlike_sites_e": {"Nb1": 1.34, "Nb2": 1.43, "B1": -0.92, "B2": -0.71, "B3": -0.65, "B4": -0.7}, "mean_basin_volumes_Å3": {"Nb": 12.0, "Cr": 8.2, "B": 8.2}}, "ground_state": {"method": "r²SCAN", "program": "our DFT code", "energy_above_hull_meV_per_atom": 1, "magnetic_order": "ferromagnetic"}, "run_times": {"this_property": ["Our DFT code, r²SCAN single point with Bader charges (22 atoms, 648 k-points, spin-polarised): 63 s on 16 vCPUs (AMD EPYC)."]}}